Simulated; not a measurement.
{"formula": "Ca3Au2Bi", "space_group": "P-3m1", "property": "band gap", "method": {"name": "HSE06, without phonons or spin–orbit coupling, but for the values that name the coupling", "program": "dft", "known_error": "In our tests HSE06 closed several narrow gaps, of up to 0.3 eV, and an optical one of 0.75 eV. A zero can also be false where the real crystal has a lower symmetry."}, "values": {"band_gap_eV": 0.0, "band_gap_with_spin_orbit_eV": 0.0}, "structure": {"cell": {"a": 5.167, "c": 13.652}, "sites": [["Ca", "2c", 0, 0, 0.2371], ["Ca", "2d", "1/3", "2/3", 0.0785], ["Ca", "2d", "1/3", "2/3", 0.579], ["Au", "1a", 0, 0, 0], ["Au", "1b", 0, 0, 0.5], ["Au", "2d", "1/3", "2/3", 0.8617], ["Bi", "2d", "1/3", "2/3", 0.3295]], "relaxed_in": "r²SCAN", "starting_structure": "a calculated one from the Alexandria database"}, "ground_state": {"method": "r²SCAN", "program": "dft", "energy_above_hull_meV_per_atom": 57, "band_gap_eV": 0.0, "band_gap_with_spin_orbit_eV": 0.0, "magnetic_order": "none"}, "notes_on_the_results": {"notes": ["When HSE06 is made self-consistent with spin–orbit coupling, there is still no gap.", "The remaining notes are on the crystal's structure and ground state.", "Spin–orbit coupling takes the ground state's density of states at the Fermi level from 0.27 to 0.33 per eV per atom."]}, "run_times": {"this_property": ["HSE06 single point with band energies (12 atoms, 54 k-points, bands at 5 k-points): 57 s on 16 vCPUs (AMD EPYC).", "r²SCAN+SOC single point with band energies (12 atoms, 144 k-points, with a search for the band edges over many further k-points): 29 s on 16 vCPUs (AMD EPYC).", "HSE06+SOC single point with band energies (12 atoms, 54 k-points, bands at 1 k-point): 2.5 min on 32 vCPUs (AMD EPYC).", "Together these used 1.7 vCPU-hours."]}}